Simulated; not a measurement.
{"formula": "TlCuThSe3", "space_group": "Cmcm", "property": "spin–orbit splittings at the band edges", "method": {"name": "r²SCAN with spin–orbit coupling", "program": "dft", "known_error": "In our tests on 11 semiconductors with no atom heavier than tellurium, r²SCAN's split-off energies were typically 5% under the measured ones (in Carrier and Wei, arXiv:cond-mat/0403409), while its gaps are usually too narrow, and its spin splittings have had only one test against measurement (Sakano et al., arXiv:1205.3005)."}, "notes": ["The bands, and so the gap, were made self-consistent with spin–orbit coupling, with no atom moved.", "The crystal has an inversion, which with time reversal keeps every level twofold, so no band's spins are split.", "Coordinates of k are in the reciprocal axes of the conventional cell.", "The remaining notes are on the crystal's structure and ground state.", "r²SCAN+rVV10 puts Cu's and Ag's filled d levels too high, so such a compound's gap is typically 0.6 to 1.1 eV too narrow, and can close."], "values": {"r²SCAN_gap_without_the_coupling_eV": 1.9, "r²SCAN_gap_with_the_coupling_eV": 1.88, "valence_top_at": "Γ", "conduction_bottom_at": "zone-boundary point k = (0, 1, 0)", "valence_spin_splitting_meV": 0, "valence_spin_splitting_coefficient_α_eV_Å": 0, "conduction_spin_splitting_meV": 0, "conduction_spin_splitting_coefficient_α_eV_Å": 0}, "structure": {"cell": {"a": 4.173, "b": 14.232, "c": 10.887}, "sites": [["Tl", "4c", 0, 0.2518, 0.25], ["Cu", "4c", 0, 0.5343, 0.25], ["Th", "4a", 0, 0, 0], ["Se", "4c", 0, 0.9328, 0.25], ["Se", "8f", 0, 0.367, 0.5664]], "relaxed_in": "r²SCAN+rVV10", "starting_structure": "a measured one from the Crystallography Open Database"}, "ground_state": {"method": "r²SCAN+rVV10", "program": "dft", "energy_above_hull_meV_per_atom": 0, "magnetic_order": "none"}, "notes_on_the_results": {"notes": ["Without the coupling, neither edge is a threefold level that lies clear of the other bands, so no split-off energy is given."]}, "run_times": {"this_property": ["r²SCAN single point, 2 runs (12 atoms): 15 s (48 k-points) and 26 s (144 k-points) on 4 vCPUs (AMD EPYC).", "r²SCAN single point with band energies (12 atoms, 48 k-points, bands at 52 k-points): 11 s on 16 vCPUs (AMD EPYC).", "r²SCAN single point with band energies (12 atoms, 48 k-points, bands at 16 k-points): 23 s on 4 vCPUs (AMD EPYC).", "r²SCAN+SOC single point with band energies (12 atoms, 48 k-points, with a search for the band edges over many further k-points): 21 s on 16 vCPUs (AMD EPYC).", "Together these used 13 vCPU-minutes."]}}